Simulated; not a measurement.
{"formula": "ZnInAlTeSe3", "space_group": "P1", "property": "Seebeck coefficient against doping and temperature", "of": {"carriers": "holes"}, "method": {"name": "Boltzmann equation at a constant relaxation time, on HSE06's bands with spin–orbit coupling, as our own script fitted them to its levels and r²SCAN's", "program": "The DFT code and BoltzTraP2 26.3.1", "known_error": "In our only tests with gaps over 1 eV in r²SCAN, on three oxides and TiCoSb, whose gaps reach 2.2 eV, it fell short of all 14 measured coefficients, typically by a third."}, "notes": ["BoltzTraP2 interpolated the bands from 604 k-points that symmetry leaves distinct, and misses further points near the edges by about 1 meV.", "Each mass is that of one parabolic band with as many holes and the same conductivity or Seebeck coefficient.", "The values without an axis are for grains of all orientations side by side. In so low a symmetry the axes are the conductivity's principal ones, which are found anew at each doping and temperature.", "While one sign of carrier conducts, the coefficient depends on how the relaxation time changes with energy, and not on its length. The second set of values has scattering in proportion to the density of states, which in doped crystals missed measurements by more, nearly always falling short, and sometimes had the wrong sign.", "Doping only moves the Fermi level in the static crystal's bands, which is crude at 10²¹ per cm³. Phonon drag and polarons are left out, and whether the crystal can be so doped or so heated isn't calculated.", "The remaining notes are on the crystal's structure and ground state.", "The gap in r²SCAN+rVV10 is typically 20 to 30% too narrow, by our tests."], "caution": "Some of these results are doubtful; see the notes after them.", "structure": {"cell": {"a": 5.679, "b": 5.689, "c": 7, "alpha": 112.79, "beta": 113.14, "gamma": 90.7}, "sites": [["Zn", "1a", 0, 0, 0], ["In", "1a", 0.2275, 0.7398, 0.4872], ["Al", "1a", 0.4854, 0.516, 0.0021], ["Te", "1a", 0.6385, 0.1592, 0.73], ["Se", "1a", 0.1011, 0.6071, 0.7556], ["Se", "1a", 0.3877, 0.3604, 0.2429], ["Se", "1a", 0.8361, 0.891, 0.2421]], "relaxed_in": "r²SCAN+rVV10", "starting_structure": "a calculated one from the Open Quantum Materials Database"}, "values": {"net_doping_per_cm3": [1e+18, 1e+19, 1e+20, 1e+21], "seebeck_coefficient_microvolt_per_K": {"300 K": [438, 249, 111, 52], "600 K": [574, 379, 206, 92], "900 K": [657, 460, 272, 121]}, "seebeck_coefficient_with_scattering_by_density_of_states_microvolt_per_K": {"300 K": [356, 170, 39, 7], "600 K": [468, 273, 102, 26], "900 K": [543, 346, 162, 47]}, "seebeck_coefficient_by_axis_microvolt_per_K": {"best conducting": {"300 K": [438, 249, 109, 52], "600 K": [571, 376, 203, 90], "900 K": [653, 456, 268, 116]}, "second": {"300 K": [450, 262, 125, 48], "600 K": [593, 397, 220, 89], "900 K": [669, 471, 281, 123]}, "third": {"300 K": [418, 230, 98, 63], "600 K": [560, 366, 202, 123], "900 K": [670, 474, 293, 167]}}, "conductivity_over_relaxation_time_1e18_per_ohm_m_s": {"300 K": [0.066, 0.64, 5.3, 35], "600 K": [0.051, 0.51, 4.6, 33], "900 K": [0.042, 0.42, 4.0, 31]}, "conductivity_over_relaxation_time_by_axis_1e18_per_ohm_m_s": {"best conducting": {"300 K": [0.15, 1.5, 12, 80], "600 K": [0.12, 1.2, 11, 75], "900 K": [0.095, 0.94, 8.9, 69]}, "second": {"300 K": [0.029, 0.29, 2.6, 20], "600 K": [0.026, 0.26, 2.5, 19], "900 K": [0.023, 0.23, 2.2, 18]}, "third": {"300 K": [0.014, 0.14, 0.95, 5.7], "600 K": [0.0096, 0.094, 0.81, 6.1], "900 K": [0.0078, 0.077, 0.73, 6.5]}}, "fermi_level_below_the_valence_band_top_eV": {"300 K": [-0.06, 0.0, 0.1, 0.29], "600 K": [-0.2, -0.08, 0.06, 0.27], "900 K": [-0.37, -0.19, -0.01, 0.24]}, "conductivity_mass_in_electron_masses": {"300 K": [0.43, 0.44, 0.53, 0.8], "600 K": [0.55, 0.55, 0.61, 0.84], "900 K": [0.67, 0.68, 0.71, 0.91]}, "seebeck_mass_in_electron_masses": {"300 K": [0.65, 0.68, 0.88, 1.8], "600 K": [0.93, 0.95, 1.1, 1.6], "900 K": [1.2, 1.2, 1.3, 1.5]}, "highest_power_factor_over_relaxation_time_1e10_W_per_m_K2_s": {"300 K": 9.5, "600 K": 29, "900 K": 47}, "doping_at_that_power_factor_per_cm3": {"300 K": 1e+21, "600 K": 8e+20, "900 K": 7e+20}, "seebeck_coefficient_at_that_power_factor_microvolt_per_K": {"300 K": 52, "600 K": 103, "900 K": 142}, "with_a_coefficient_of_at_least_100_microvolt_per_K": {"highest_power_factor_over_relaxation_time_1e10_W_per_m_K2_s": {"300 K": 6.8}, "doping_at_that_power_factor_per_cm3": {"300 K": 1e+20}, "seebeck_coefficient_at_that_power_factor_microvolt_per_K": {"300 K": 101}}, "gap_of_these_bands_eV": 2.05}, "ground_state": {"method": "r²SCAN+rVV10", "program": "dft", "energy_above_hull_meV_per_atom": 33, "magnetic_order": "none"}, "notes_on_the_results": {"notes": ["The bands are r²SCAN's, corrected by a fit to HSE06's own levels at 46 k-points. Near the edges the fit misses a point that is left out of it by about 2 meV, on average.", "The bands have a gap of 2.05 eV, against a gap of 1.68 eV in r²SCAN with spin–orbit coupling.", "Within 0.3 eV of their top, the valence bands have maxima at Γ (one valley).", "The highest power factor is sought among the dopings of 10¹⁷ to 10²¹ per cm³ that give the coefficient the carriers' own sign, and leave the Fermi level within 0.5 eV of the gap. At 300 K it is still rising at one of those limits. At 300 K its coefficient is under 100 μV/K in size, so the carriers' own conduction of heat would leave a poor thermoelectric."]}, "run_times": {"this_property": ["r²SCAN single point, 2 runs (7 atoms): 15 s (4×4×4 k-mesh) and 41 s (240 k-points) on 4 vCPUs (AMD EPYC).", "r²SCAN single point with band energies (7 atoms, 4×4×4 k-mesh, bands at 202 k-points): 16 s on 16 vCPUs (AMD EPYC).", "r²SCAN single point with band energies (7 atoms, 4×4×4 k-mesh, bands at 7 k-points): 14 s on 4 vCPUs (AMD EPYC).", "r²SCAN+SOC single point with band energies, 8 runs (7 atoms, 4×4×4 k-mesh): from 8 s (bands at 7 k-points) to 56 s (bands at 128 k-points) on 16 vCPUs, summing to 3.8 min.", "Gaussian-process model of a hybrid's correction to the bands, 3 runs: 3 to 4 s each on 4 vCPUs (Intel Xeon), summing to 10 s.", "HSE06+SOC single point with band energies, 2 runs (7 atoms, 3×3×3 k-mesh, light settings): 79 s (bands at 18 k-points) and 2.5 min (bands at 14 k-points) on 16 vCPUs.", "BoltzTraP2, band interpolation and Boltzmann transport (7 atoms, 12 bands, 604 irreducible k-points): 13 s on 4 vCPUs (Intel Xeon).", "BoltzTraP2, band interpolation and search for valleys (7 atoms, 12 bands, 604 irreducible k-points): 9 s on 4 vCPUs (Intel Xeon).", "Together these used 2.2 vCPU-hours."]}}